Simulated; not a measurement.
{"formula": "Ca4Bi2O", "space_group": "I4/mmm", "property": "point defect", "of": {"defect": "La on Ca's site", "site": ["Ca", "4e", 0, 0, 0.1632]}, "method": {"name": "r²SCAN+rVV10 supercell at one k-point, searched from several starting structures in PBEsol, corrected for its size, and set against HSE06's band edges", "program": "VASP 6.6.1, with our DFT code for the band edges and the permittivity, and pydefect 0.10.1 for the correction", "known_error": "Twenty donors' levels were 0.15 eV from measured ones on average, but the seven deeper than 0.1 eV were 0.4 off and the worst 1.4; formation energies were 0.5 eV off for Schottky and Frenkel pairs, nearly all in halides, and a like calculation of neutral oxygen vacancies was 0.8 eV off."}, "notes": ["Charges from +1 to −3 were calculated, in a supercell of 49 atoms whose images lie 10.5 Å apart. There, at one mean-value k-point, away from Γ, VASP relaxed 20 defect structures with PBEsol, and then, with r²SCAN+rVV10, the best at each charge that the defect held. A relaxation stops, often at its first step in the second functional, once it is predicted to gain under 4 meV more in the first or 8 meV in the second, and that gain is counted. One that runs out of steps may have up to 50 meV left. The size correction (after Kumagai and Oba) uses a static permittivity of 18 to 44 by axis. Of two sites it is on the one that is lowest at a charge of +1, by 0.31 eV in PBEsol. Its other charges were started only there, and on another site its levels may differ.", "Only the nearest neighbours are listed, so longer bonds may be left out.", "The remaining notes are on the crystal's structure and ground state.", "Without spin–orbit coupling, the gap in r²SCAN+rVV10 of a compound of Pb, Bi or Po can be far wider than the real one, as it is in PbTe and Bi₂Te₃.", "With spin–orbit coupling a gap in r²SCAN+rVV10 is usually too narrow, so it needn't be nearer the real one than the gap without."], "caution": "Some of these results are doubtful; see the notes after them.", "values": {"host_band_gap_eV": 1.43, "stable_charges": [1, 0], "transition_levels": [{"charges": "+1/0", "above_valence_band_eV": 1.42, "below_conduction_band_eV": 0.01, "kind": "shallow donor"}], "formation_energy_with_fermi_level_at_valence_band_top_eV": {"+1": -0.81, "0": 0.61}, "formation_energy_with_fermi_level_in_mid_gap_eV": -0.1, "growth_for_these_energies": {"favours_the_defect": "most", "chemical_potentials_from_elements_at_0_K_eV": {"La": -0.17, "Ca": -0.27}, "in_equilibrium_with": ["solid CaO from the Materials Project", "solid La₂Bi from the Materials Project", "solid La₉Bi₅O₅ (structure by analogy)"]}}, "structure": {"cell": {"a": 4.715, "c": 16.432}, "sites": [["Ca", "4c", 0, 0.5, 0], ["Ca", "4e", 0, 0, 0.1632], ["Bi", "4e", 0, 0, 0.3594], ["O", "2a", 0, 0, 0]], "relaxed_in": "r²SCAN+rVV10", "starting_structure": "a calculated one from the Materials Project"}, "ground_state": {"method": "r²SCAN+rVV10", "program": "our DFT code", "energy_above_hull_meV_per_atom": 0, "magnetic_order": "none"}, "notes_on_the_results": {"notes": ["Aligned by the mean electrostatic potential, HSE06's valence-band top lies 0.15 eV below r²SCAN+rVV10's, and its conduction-band bottom 0.16 eV above r²SCAN+rVV10's, whose gap is 1.11 eV with the supercell's settings. These values leave out spin–orbit coupling, which narrows the ground state's gap by 0.52 eV. Unless it is said below, a deep level stays put while those edges move, so its depth changes by that edge's shift.", "The level (+1/0) is shallow: no deeper state of its electron was found by a search that began in PBEsol, and a hydrogen-like model with a calculated band mass of 0.26 free-electron masses binds it by under 0.01 eV.", "At a charge of +1, it has 1 O at 2.42 Å and 5 Bi at 3.25 to 3.37 Å, where Ca had 1 O at 2.68 Å and 5 Bi at 3.22 to 3.35 Å.", "Where La has a partly filled d or f shell, its levels are less sure, since r²SCAN misplaces such a shell. At a charge of −1 the extra electrons spread widely from each of the search's usual starting structures that settled in PBEsol, whose conduction band lies too low. So four distorted starting structures were relaxed again at a k-point where that band lies 0.38 eV higher. None gave a settled structure with those electrons localised in the gap. A DX centre isn't ruled out.", "With the Fermi level at the valence-band top, the formation energy is 2.29 eV at a charge of −1, 3.96 eV at −2 and 6.34 eV at −3. By these runs those charges are never stable, and in a larger cell the defect may not keep them.", "O₂ is taken as no richer than at 1000 K and 1 bar, and all else is at 0 K. With the Fermi level less than 0.81 eV above the valence-band top its energy is below zero, so it would form until it had pushed the Fermi level back."]}, "run_times": {"this_property": ["Our DFT code, r²SCAN single point, 2 runs (7 atoms): 5 s (75 k-points) and 6 s (243 k-points) on 4 vCPUs (AMD EPYC).", "Our DFT code, r²SCAN single point with band energies, 4 runs (7 atoms): from 5 s (75 k-points, bands at 12 k-points) to 8 s (75 k-points, bands at 39 k-points) on 4 vCPUs (AMD EPYC), summing to 25 s.", "Our DFT code, HSE06 single point with band energies (7 atoms, 147 k-points, bands at 3 k-points): 61 s on 16 vCPUs (AMD EPYC).", "Our DFT code, r²SCAN DFPT Γ-point phonons, permittivity and Born charges with their ground state (7 atoms, 147 k-points, 1,176-point k-mesh for the density and further k-points of its own for the field's response): 82 s on 16 vCPUs (AMD EPYC).", "Our DFT code, r²SCAN DFPT Γ-point phonons with their ground state (7 atoms, 512 k-points): 41 s on 16 vCPUs (AMD EPYC).", "pydefect, finite-size charge corrections, 21 runs: 2 to 3 s each on 4 vCPUs, summing to 50 s.", "Its runs, timed or not, include those on the perfect crystal, and any on an element, but not those behind its hull of competing phases."]}}